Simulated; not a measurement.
{"material": "amorphous Si₆₆B₂₉Al₅ oxide", "family": "silicate glasses and oxynitrides", "design": {"base": "Si", "second": "B", "second_percent": 29, "third": "Al", "third_percent": 5, "fourth": null, "fourth_percent": 0, "nitrogen": 0}, "nominal_atomic_percent": {"Al": 1.77, "B": 10.25, "O": 64.66, "Si": 23.32}, "method": "The learned potential PET-MAD-S 1.6 cooled 6 melts of about 100 atoms (starting temperature 4100 to 4500 K) at 110 to 120 K/ps, with its pressure corrected to DFT's, to 45% of their starting temperature, and then to 300 K in a few ps. r²SCAN+rVV10 then relaxed each glass's atoms and volume at 0 K. Springs kept the hot anions from pairing. So fast a quench leaves more disorder than a real glass has, and the composition may really crystallise or unmix. VASP then calculated the cells in r²SCAN+rVV10 at one k-point, without spin. A cell counts as relaxed if no force is over 0.15 eV/Å. A learned potential proposes how the ions follow a strain or a field, and directions in which it slides are pinned. That can leave one cell's modulus a fifth too high. The moduli are Voigt's averages, an upper bound. Neighbours are counted within 1.32 times the cation's usual distance to its three nearest anions, and their means are over the cations. The mean bond length averages each kind of bond's median. The formation energy is from the elements' crystals and molecules, whose runs had their own cutoff and k-meshes, with no correction. The electrons' responses are plain r²SCAN's. The spectrum is of independent electrons on a finer mesh, with the empty bands raised by HSE06's shift. Tauc's line is fitted where α is 30,000 to 200,000 per cm, and no gap is given where it ends well below the cells' lowest transitions. The index is at 633 nm, from ε∞ in a finite field, with that spectrum's dispersion.", "check_against_measurements": {"summary": "Against measurements on dense films and bulk glasses of oxides and oxynitrides, this method's mean error, and its root-mean-square error in a change, were: density 1% low and 5% (45 cases); Young's modulus 18% low and 21% (29 cases); index 1% high and 3% (34 cases); dielectric constant κ 3% low and 37% (76 cases); Tauc gap 13% low and 23% (31 cases, and 1 with no value). Over amorphous materials of all sorts, they were 1% high and 2% for 50 bond lengths, and 1% high and 13% for 53 coordination numbers. No formation energy or thermal conductivity was compared.", "properties": {"density": {"bar": "met", "least_change_taken_as_resolved": "12%"}, "Young's modulus": {"bar": "missed, with an error in a change of 21% (23% among films), against a bar of 11% and 64% for predicting no change", "least_change_taken_as_resolved": "26%"}, "refractive index": {"bar": "missed, with an error in a change of 4.1% among films, against a bar of 3.5% and 19% for predicting no change", "least_change_taken_as_resolved": "7%"}, "dielectric constant κ": {"bar": "missed, with an error in a change of 37% (45% among films), against a bar of 15% and 90% for predicting no change", "least_change_taken_as_resolved": "57%"}, "Tauc gap": {"bar": "missed, with an error in a change of 23%, against a bar of 9% and 39% for predicting no change", "least_change_taken_as_resolved": "26%"}, "mean bond length": {"bar": "missed, with an error in a change of 2.7% among films, against a bar of 2% and 22% for predicting no change", "least_change_taken_as_resolved": "4%"}, "mean coordination number": {"bar": "missed, with an error in a change of 13% (15% among films), against a bar of 10% and 69% for predicting no change", "least_change_taken_as_resolved": "17%"}}}, "density_g_per_cm3": {"mean": 2.149, "standard_error": 0.02, "cells": 6}, "youngs_modulus_gpa": {"mean": 49.155, "standard_error": 2.737, "cells": 6}, "refractive_index": {"mean": 1.47, "standard_error": 0.005, "cells": 4}, "static_dielectric_constant": {"mean": 3.795, "standard_error": 0.027, "cells": 4}, "tauc_gap_ev": {"mean": 7.925, "standard_error": 0.079, "cells": 4}, "mean_coordination": {"mean": 3.711, "standard_error": 0.008, "cells": 6}, "mean_bond_length_angstrom": {"mean": 1.564, "standard_error": 0.001, "cells": 6}, "formation_energy_ev_per_atom": {"mean": -2.867, "standard_error": 0.008, "cells": 6}, "reuss_lower_bound_on_youngs_modulus_gpa": 39.853, "neighbours": {"Al": {"O": {"number": 3.909, "median_distance_angstrom": 1.716}}, "B": {"O": {"number": 3.0, "median_distance_angstrom": 1.366}}, "O": {"Al": {"number": 0.111, "median_distance_angstrom": 1.716}, "B": {"number": 0.474, "median_distance_angstrom": 1.366}, "Si": {"number": 1.443, "median_distance_angstrom": 1.618}}, "Si": {"O": {"number": 4.007, "median_distance_angstrom": 1.618}}}, "spectrum": {"note": "Near and below the gap it includes the defect states that so fast a quench leaves.", "photon_energy_ev": [6.9, 7.4, 7.9, 8.4, 8.9, 9.4, 9.9, 10.4, 10.9], "epsilon_2": [0.0, 0.006, 0.032, 0.092, 0.244, 0.563, 0.984, 1.389, 1.534]}, "notes_on_the_results": {"remarks": ["HSE06's highest filled and lowest empty levels at Γ, which may be a defect's, lie 6.70, 7.17, 6.41, 7.13 eV apart in the cells. It puts the six levels on each side of the gap 1.16 eV further apart, on average, than r²SCAN does.", "Tauc's line is fitted to the cells' mean r²SCAN spectrum of independent electrons, raised by that much, where α is 30,000 to 200,000 cm⁻¹. α first reaches 10,000 cm⁻¹ at 8.05 eV and 100,000 cm⁻¹ at 9.20 eV.", "The cells' own indices are 1.475, 1.457, 1.483, 1.467, and those cells' mean density is 2.161 g/cm³."]}, "run_times": ["melt and quench on the learned potential PET-MAD-S 1.6 (with VASP's single points, to correct its pressure), 4 runs (99 to 102 atoms): 5,881 to 7,970 s each on 4 vCPUs (AMD EPYC).", "r²SCAN+rVV10 relaxation in VASP, 6 runs (99 to 102 atoms): 185 to 566 s each on 16 vCPUs (AMD EPYC, Intel Xeon).", "r²SCAN response to a field in VASP, 4 runs (99 to 102 atoms): 909 to 1,638 s each on 16 vCPUs (AMD EPYC, Intel Xeon).", "r²SCAN+rVV10 force constants in VASP, 4 runs (99 to 102 atoms): 393 to 740 s each on 16 vCPUs (AMD EPYC, Intel Xeon).", "r²SCAN+rVV10 elastic constants in VASP, 6 runs (99 to 102 atoms): 566 to 1,283 s each on 16 vCPUs (AMD EPYC, Intel Xeon).", "HSE06 levels in VASP, 4 runs (99 to 102 atoms): 148 to 385 s each on 16 vCPUs (AMD EPYC, Intel Xeon).", "r²SCAN optical spectrum in VASP, 4 runs (99 to 102 atoms): 466 to 612 s each on 16 vCPUs (AMD EPYC).", "melt and quench on the learned potential PET-MAD-S 1.6, 2 runs (99 atoms): 4,482 to 7,156 s each on 4 vCPUs (AMD EPYC).", "r²SCAN response to a field in VASP (again, by damped steps, as the Born charges had missed their sum rule), 2 runs (99 to 102 atoms): 1,038 to 1,819 s each on 16 vCPUs (AMD EPYC, Intel Xeon)."]}